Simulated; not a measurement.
{"formula": "RbNpCl2F6", "space_group": "Immm", "property": "Mössbauer parameters", "of": {"nucleus": "237Np"}, "method": {"name": "r²SCAN+rVV10", "program": "dft", "known_error": "In our tests its isomer shifts missed 6 measured ones by 6 mm/s on average, of a range of 92."}, "notes": ["The parameters are for atoms at rest. They are calculated with harder PAW data than usual. Velocities are for the γ ray of 59.54 keV. The coupling is eQVzz, for the ground level's tabulated quadrupole moment Q of +3886 mb (Stone, IAEA, INDC(NDS)-0833, 2021).", "The isomer shift is against NpAl₂, from the density at the nucleus by a straight line that is fitted to the measured shifts of 6 sites. So few sites, of which only one is in a metal, make the known error itself unsure. The one of Np(VI) was missed by 16 mm/s when it was left out of the fit. We haven't compared this nucleus's calculated couplings with measured ones.", "Spin–orbit coupling is left out, which can move the gradients at and beside Np. In our tests it moved some heavy elements' by next to nothing, and Bi's in Bi₂Se₃ by over half.", "The gradients are those of the magnetic state, whose order, uneven filling of the orbitals or slight distortion can give a site a gradient or an asymmetry that the structure's symmetry forbids.", "The remaining notes are on the crystal's structure and ground state.", "A partly filled 5f shell has several states in r²SCAN, and a calculation can end in one that is up to 0.1 eV per atom above the lowest, with another gap and another ranking of the magnetic orders.", "The ground state's moments on neptunium are the spins alone, without the orbital moments that spin–orbit coupling brings. The real moments on neptunium, and their order, may be quite different, or they may vanish.", "r²SCAN puts the filled 5f levels of neptunium too high and the empty ones too low, so the real gap may be much wider than r²SCAN's, as it was by 1.5 to 2 eV in our tests of three dioxides.", "r²SCAN+rVV10 can choose the wrong magnetic order, or give one to a crystal that really has none."], "caution": "The crystal's structure or ground state is in some doubt; see the notes after the results.", "values": {"sites": {"Np": {"isomer_shift_mm_per_s": -39, "quadrupole_coupling_mm_per_s": null}}}, "structure": {"cell": {"a": 6.371, "b": 7.842, "c": 9.573}, "sites": [["Rb", "2a", 0, 0, 0], ["Np", "2c", 0.5, 0.5, 0], ["Cl", "4j", 0.5, 0, 0.1044], ["F", "4i", 0, 0, 0.2816], ["F", "8n", 0.2633, 0.3215, 0]], "relaxed_in": "r²SCAN+rVV10", "starting_structure": "a calculated one from the Alexandria database"}, "ground_state": {"method": "r²SCAN+rVV10", "program": "dft", "energy_above_hull_meV_per_atom": 77, "magnetic_order": "ferromagnetic", "kind_of_order_is_decided_in_this_method": false}, "notes_on_the_results": {"notes": ["At Np the calculation gives a quadrupole coupling eQVzz of +23.29 mm/s, from Vzz = +11.9 along b and η = 0.59, with Vzz in 10²¹ V/m².", "No quadrupole coupling is given as a value, since the f shell may be partly filled, and this calculation can't be relied on for which of its orbitals are filled.", "No hyperfine field is given, since at Np it usually comes mostly from the 5f electrons' orbital moment, which needs spin–orbit coupling.", "The remaining notes are on the crystal's structure and ground state.", "The crystal's relaxation began in space group Pmmn with 20 atoms in the primitive cell, and ended within 0.03 Å of the higher symmetry of space group Immm.", "The crystal's strongest bonds, judged by their lengths, formed layers before its relaxation, and now form a three-dimensional network.", "The magnetic order is undecided, since the lowest states are too close to rank with confidence."]}, "run_times": {"this_property": ["r²SCAN+rVV10 single point with electric field gradients, 2 runs (20 atoms, 80 k-points, spin-polarised, 800 eV cutoff): 2.1 to 3.5 min each on 16 vCPUs (Intel Xeon)."]}}